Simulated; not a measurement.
{"formula": "Na3GaSe3", "space_group": "P2_1/c", "property": "electric field gradients and quadrupole couplings", "method": {"name": "r²SCAN+rVV10", "program": "dft", "known_error": "In our tests on 74 crystals, 83 quadrupole couplings of various elements lay typically 10% from the measured ones, and within 25% four times in five, though small ones can be far off."}, "notes": ["The gradients are for atoms at rest. Vzz is the tensor's principal value of largest size. A coupling is the size of eQVzz/h, for the isotope's tabulated quadrupole moment Q (Stone, IAEA, INDC(NDS)-0833, 2021). A site's number counts its element's sites in the structure's order.", "The remaining notes are on the crystal's structure and ground state.", "The gap in r²SCAN+rVV10 is typically 20 to 30% too narrow, by our tests."], "structure": {"cell": {"a": 7.422, "b": 7.149, "c": 14.938, "beta": 118.82}, "sites": [["Na", "4e", 0.0603, 0.0287, 0.2834], ["Na", "4e", 0.2768, -0.0022, 0.1072], ["Na", "4e", 0.3148, 0.4973, 0.099], ["Ga", "4e", 0.3308, 0.642, 0.416], ["Se", "4e", 0.0423, 0.7428, 0.9251], ["Se", "4e", 0.3436, 0.7414, 0.2685], ["Se", "4e", 0.3506, 0.2041, 0.9285]], "relaxed_in": "r²SCAN+rVV10", "starting_structure": "a calculated one from the Materials Project"}, "values": {"sites": {"Na1": {"Vzz_1e21_V_per_m2": 0.63, "asymmetry": 0.05, "isotope": "23Na", "quadrupole_coupling_size_MHz": 1.58, "highest_NQR_line_MHz": 0.792}, "Na2": {"Vzz_1e21_V_per_m2": 0.41, "asymmetry": 0.62, "isotope": "23Na", "quadrupole_coupling_size_MHz": 1.03, "highest_NQR_line_MHz": 0.549}, "Na3": {"Vzz_1e21_V_per_m2": -0.89, "asymmetry": 0.5, "isotope": "23Na", "quadrupole_coupling_size_MHz": 2.25, "highest_NQR_line_MHz": 1.17}, "Ga": {"Vzz_1e21_V_per_m2": 4.65, "asymmetry": 0.73, "Vzz_axis": "at 82° to its shortest bond (to Se)", "isotope": "69Ga", "quadrupole_coupling_size_MHz": 19.2, "highest_NQR_line_MHz": 10.4}, "Se1": {"Vzz_1e21_V_per_m2": 23.0, "asymmetry": 0.15}, "Se2": {"Vzz_1e21_V_per_m2": 22.1, "asymmetry": 0.05}, "Se3": {"Vzz_1e21_V_per_m2": -20.9, "asymmetry": 0.38}}}, "ground_state": {"method": "r²SCAN+rVV10", "program": "dft", "energy_above_hull_meV_per_atom": 0, "magnetic_order": "none"}, "notes_on_the_results": {"notes": ["By Löwdin's projections, Ga's p orbital along the axis of Vzz holds 0.61 electrons, and the two across it 0.64 each on average. These counts move charge from anions to cations, so they compare only between sites with like neighbours, and to about 0.03 electron. In our tests an imbalance of under 0.2 electron followed the gradient poorly."]}, "run_times": {"this_property": ["r²SCAN+rVV10 single point with electric field gradients (28 atoms, 60 k-points): 23 s on 16 vCPUs (AMD EPYC).", "r²SCAN+rVV10 single point (28 atoms, 60 k-points): 38 s on 16 vCPUs (AMD EPYC).", "Together these used 16 vCPU-minutes."]}}